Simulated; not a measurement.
{"formula": "La3In4Al2", "space_group": "C2/m", "property": "relaxed structure and formation energy", "method": {"name": "r²SCAN", "program": "dft", "known_error": "On alloys and other crystals with few anions or none in our tests, it missed measured formation enthalpies by 0.05 eV per atom and volumes by 1.5% on average. Its competing phases and elements may have used any of our builds. Put on one zero, their energies agreed within 0.13 meV per atom in nine of ten, but about one magnetic run in fifty ended in another state."}, "notes": ["DFT took every step of the relaxation. No distortion of lower symmetry was looked for, except any that an order of spins or orbitals brings, so the crystal may be unstable against one.", "The hull is built from a list of measured and predicted phases of these elements, in the same method. Most of those were relaxed by a learned potential and then loosely by DFT, which in a few left the potential's cell as it was.", "The states at the Fermi level are averaged over about 0.1 eV.", "A label such as La1 counts that element's sites, in the structure's order.", "The formation energy is relative to double hcp La, tetragonal In and fcc Al.", "Our list of phases has no other structure of this formula, so none was compared."], "caution": "Some of these results are doubtful; see the notes after them.", "values": {"formation_energy_eV_per_atom": -0.599, "energy_above_hull_meV_per_atom": 28, "cohesive_energy_eV_per_atom": 3.77, "band_gap_eV": 0.0, "states_at_fermi_level_per_eV_per_atom": 0.47, "unenhanced_sommerfeld_coefficient_mJ_per_K2_per_mol_of_atoms": 1.1, "density_g_per_cm3": 6.35, "volume_Å3_per_atom": 27.04, "magnetic_order": "none", "dimensions_of_bonding": 3, "is_polar": false, "nearest_neighbours_Å": {"In–Al": 2.76, "La–In": 3.31}, "neighbours": {"La1": "8 In (4 at 3.31, 2 at 3.46 and 2 at 3.61 Å), 4 Al at 3.40 Å and 2 La at 4.00 Å", "La2": "8 In at 3.34 to 3.53 Å, 4 Al (1 at 3.39, 1 at 3.44 and 2 at 3.50 Å) and 2 La at 4.00 and 4.01 Å", "In1": "2 Al at 2.76 Å, 1 In at 2.88 Å and 6 La at 3.34 to 3.53 Å", "In2": "1 Al at 2.77 Å, 2 In at 2.88 Å and 6 La at 3.31 to 3.61 Å", "Al": "3 In (2 at 2.76 and 1 at 2.77 Å) and 6 La at 3.39 to 3.50 Å"}, "lowest_mixture_of_other_formulas": [{"formula": "LaIn2", "space_group": "Imma", "share_of_atoms": 0.667, "formation_energy_eV_per_atom": -0.67, "structure_is_from": "the Materials Project"}, {"formula": "LaAl2", "space_group": "Fd-3m", "share_of_atoms": 0.333, "formation_energy_eV_per_atom": -0.541, "structure_is_from": "the Materials Project"}], "energy_above_that_mixture_meV_per_atom": 28, "lower_form_from_a_second_start": {"space_group": "C2/m", "cell": {"a": 12.135, "b": 4.648, "c": 9.238, "beta": 102.51}, "sites": [["La", "2a", 0, 0, 0], ["La", "4i", 0.3339, 0, 0.3344], ["In", "4i", 0.0605, 0, 0.3879], ["In", "4i", 0.2853, 0, 0.9429], ["Al", "4i", 0.3911, 0, 0.7216]]}}, "structure": {"cell": {"a": 11.632, "b": 4.836, "c": 9.267, "beta": 110.99}, "sites": [["La", "2a", 0, 0, 0], ["La", "4i", 0.3327, 0, 0.3338], ["In", "4i", 0.0663, 0, 0.395], ["In", "4i", 0.2959, 0, 0.9553], ["Al", "4i", 0.3968, 0, 0.7261]], "relaxed_in": "r²SCAN", "before_relaxation": {"source": "a calculated one from the Alexandria database", "space_group": "C2/m", "cell": {"a": 11.566, "b": 4.896, "c": 9.299, "beta": 112.84}, "sites": [["La", "2a", 0, 0, 0], ["La", "4i", 0.3332, 0, 0.3335], ["In", "4i", 0.0709, 0, 0.3998], ["In", "4i", 0.2985, 0, 0.9576], ["Al", "4i", 0.3976, 0, 0.7265]]}}, "notes_on_the_results": {"notes": ["Started from a learned potential's guess instead, DFT relaxes the crystal into another form, with space group C2/m and 28.26 Å³ per atom, which is 8 meV per atom lower, and which the energy above the hull doesn't count.", "Neighbours in that form: La1 has 8 In (4 at 3.45, 2 at 3.50 and 2 at 3.61 Å) and 4 Al at 3.51 Å. La2 has 8 In at 3.46 to 3.55 Å and 4 Al (2 at 3.49 and 2 at 3.54 Å). In1 has 2 Al at 2.65 Å, 1 In at 2.79 Å and 6 La at 3.46 to 3.55 Å. In2 has 1 Al at 2.64 Å, 2 In at 2.76 Å and 6 La at 3.45 to 3.61 Å. Al has 3 In (1 at 2.64 and 2 at 2.65 Å) and 6 La (2 at 3.49, 2 at 3.51 and 2 at 3.54 Å).", "The other values and the later notes are of the crystal, and not of that form.", "No lower state came from starting with parallel or opposed spins."]}, "run_times": {"relaxation_and_ground_state": ["The learned potential PET-MAD, first guess at the structure, which DFT may not use (9 atoms): 11 s on 4 vCPUs (AMD EPYC).", "r²SCAN single point, 8 runs (9 atoms): from 12 s (162 k-points, light settings) to 23 s (50 k-points, spin-polarised) on 4 vCPUs (AMD EPYC), summing to 2.2 min.", "r²SCAN single point, 19 runs: from 7 s (9 atoms, 144 k-points, spin-polarised, light settings) to 23 s (18 atoms, 96 k-points, spin-polarised, light settings) on 16 vCPUs (AMD EPYC), summing to 3.8 min.", "r²SCAN relaxation, 4 runs (9 atoms): from 8 s (72 k-points, 4 steps) to 22 s (400 k-points, 6 steps) on 16 vCPUs (AMD EPYC), summing to 61 s.", "r²SCAN single point with band energies (9 atoms, 192 k-points, bands at 282 k-points): 18 s on 16 vCPUs (AMD EPYC).", "Together these used 91 vCPU-minutes."]}}